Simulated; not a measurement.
{"formula": "PaTiI6", "space_group": "P-31m", "property": "Bader charges", "method": {"name": "r²SCAN+U+rVV10 (U = 1.4 eV on Ti), with Bader's analysis of the density", "program": "our DFT code", "known_error": "In our tests on over 100 crystals, our DFT code's and VASP's mean charges of an element differed by 0.01 e in the median, and by about 0.3 e at most, in perchlorates, where our DFT code's match a calculation with all the electrons."}, "notes": ["A Bader charge is not an oxidation state: in a salt it's usually smaller, and in an alloy it also counts how the atoms share the space.", "Our own script averages the atoms' charges, and gives any maximum of the density on a bond between two like atoms of a non-metal or metalloid to those atoms.", "The values leave out spin–orbit coupling.", "The remaining notes are on the crystal's structure and ground state.", "Few compounds of Pa have been made, so a missing competing phase is likelier than usual.", "A partly filled 5f shell has several states in r²SCAN, and a calculation can end in one that is up to 0.1 eV per atom above the lowest, with another gap and another ranking of the magnetic orders.", "r²SCAN puts the filled 5f levels of protactinium too high and the empty ones too low, so the real gap may be much wider than r²SCAN's, as it was by 1.5 to 2 eV in our tests of three dioxides.", "With spin–orbit coupling a gap in r²SCAN+U+rVV10 is usually too narrow, so it needn't be nearer the real one than the gap without.", "r²SCAN+U+rVV10 can choose the wrong magnetic order, or give one to a crystal that really has none."], "caution": "The crystal's structure or ground state is in some doubt; see the notes after the results.", "structure": {"cell": {"a": 7.318, "c": 7.136}, "sites": [["Pa", "1a", 0, 0, 0], ["Ti", "1b", 0, 0, 0.5], ["I", "6k", 0.3265, 0, 0.2619]], "relaxed_in": "r²SCAN+U+rVV10 (U = 1.4 eV on Ti)", "starting_structure": "a calculated one from the Alexandria database"}, "values": {"mean_charges_e": {"Pa": 2.04, "Ti": 1.38, "I": -0.57}, "mean_basin_volumes_Å3": {"Pa": 22.2, "Ti": 13.3, "I": 48.8}}, "ground_state": {"method": "r²SCAN+U+rVV10", "program": "our DFT code", "energy_above_hull_meV_per_atom": 0, "magnetic_order": "antiferromagnetic"}, "notes_on_the_results": {"notes": ["The remaining notes are on the crystal's structure and ground state.", "The crystal's relaxation began in space group C2/m with 8 atoms in the primitive cell, and ended within 0.03 Å of the higher symmetry of space group P-31m.", "The ground state's moments on protactinium are the spins alone, without the orbital moments that spin–orbit coupling brings. The real moments on protactinium, and their order, may be quite different, or they may vanish."]}, "run_times": {"this_property": ["Our DFT code, r²SCAN+U+rVV10 single point with Bader charges (16 atoms, 80 k-points, spin-polarised): 2.7 min on 16 vCPUs (Intel Xeon)."]}}